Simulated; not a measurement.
{"formula": "GaP3O9", "space_group": "Cc", "property": "phonon spectrum", "method": {"name": "harmonic phonons by finite displacements in r²SCAN", "program": "Our DFT code for the forces and phonopy 4.13 for the interpolation, with our own scripts for the force constants and sums", "known_error": "In our tests of r²SCAN, 11 of 136 crystals with a measured structure had an imaginary mode, and in 7 crystals whose lowest mode was at 20i to 73i cm⁻¹, VASP's lay within 9 cm⁻¹ of it."}, "notes": ["The LO–TO splitting is from Born charges and ε∞ found by perturbation theory in our DFT code with r²SCAN.", "The optical frequencies at Γ are without the shift of the longitudinal modes.", "The zone's boundary is listed only where a wave doubles the cell.", "A negative frequency is an imaginary one.", "Wavevectors q are in the reciprocal axes of the conventional cell.", "The remaining notes are on the crystal's structure and ground state.", "A crystal with this formula and space group has been made, but this one began from another, predicted structure, and needn't have the same arrangement of atoms.", "The gap in r²SCAN is typically 20 to 30% too narrow, by our tests."], "caution": "Some of these results are doubtful; see the notes after them.", "structure": {"cell": {"a": 13.005, "b": 6.403, "c": 9.331, "beta": 126.53}, "sites": [["Ga", "4a", 0, 0.239, 0], ["P", "4a", 0.1354, 0.1022, 0.8214], ["P", "4a", 0.2432, 0.4513, 0.7362], ["P", "4a", 0.3628, 0.0859, 0.676], ["O", "4a", 0.026, 0.1154, 0.8327], ["O", "4a", 0.1186, 0.0378, 0.1819], ["O", "4a", 0.1524, 0.4046, 0.0892], ["O", "4a", 0.1656, 0.3294, 0.7906], ["O", "4a", 0.2653, 0.0525, 0.0084], ["O", "4a", 0.2783, 0.2832, 0.6465], ["O", "4a", 0.3589, 0.4596, 0.4028], ["O", "4a", 0.3988, 0.0277, 0.3392], ["O", "4a", 0.4684, 0.1514, 0.6659]], "relaxed_in": "r²SCAN", "starting_structure": "a calculated one from the Alexandria database"}, "values": {"has_imaginary_modes": true, "most_imaginary_frequency_cm-1": -19, "most_imaginary_at": "q = (1, 1/5, 0)", "highest_frequency_cm-1": 1342, "optical_frequencies_at_gamma_cm-1": [81, 103, 114, 118, 120, 137, 145, 156, 162, 172, 189, 198, 211, 212, 229, 235, 235, 250, 262, 273, 278, 292, 299, 309, 310, 321, 324, 351, 358, 368, 374, 394, 397, 400, 410, 415, 437, 439, 447, 468, 477, 490, 498, 514, 529, 543, 548, 559, 566, 582, 591, 660, 685, 705, 727, 758, 786, 974, 1022, 1036, 1060, 1099, 1107, 1134, 1152, 1156, 1162, 1184, 1206, 1214, 1217, 1236, 1249, 1259, 1341], "highest_longitudinal_frequency_at_gamma_cm-1": 1342, "frequencies_at_zone_boundary_cm-1": {"q = (1, 0, 0)": [-13, 75, 89, 100, 112, 113, 125, 134, 139, 156, 160, 170, 183, 185, 199, 206, 209, 211, 238, 244, 255, 256, 265, 278, 293, 295, 306, 315, 334, 339, 340, 351, 358, 384, 388, 390, 403, 403, 420, 435, 440, 455, 459, 483, 503, 511, 522, 529, 538, 540, 569, 578, 590, 602, 667, 683, 703, 732, 757, 783, 974, 1030, 1041, 1078, 1090, 1128, 1145, 1145, 1163, 1166, 1178, 1197, 1209, 1242, 1246, 1266, 1328, 1332], "q = (1/2, 1/2, 1/2)": [52, 63, 85, 99, 104, 110, 121, 130, 141, 150, 155, 162, 174, 186, 194, 206, 211, 225, 233, 239, 254, 256, 270, 276, 286, 296, 307, 314, 324, 332, 350, 352, 367, 372, 386, 393, 414, 419, 428, 430, 439, 447, 471, 485, 501, 503, 522, 524, 539, 544, 559, 570, 595, 596, 664, 668, 715, 728, 775, 779, 988, 998, 1072, 1084, 1101, 1111, 1148, 1158, 1160, 1161, 1182, 1190, 1219, 1237, 1246, 1261, 1313, 1326], "q = (1/2, 1/2, 0)": [61, 68, 84, 92, 106, 108, 116, 133, 136, 152, 162, 169, 176, 181, 189, 204, 212, 226, 231, 240, 250, 262, 274, 274, 287, 295, 303, 313, 324, 329, 348, 363, 366, 378, 386, 394, 404, 414, 420, 433, 442, 452, 462, 488, 496, 511, 521, 524, 545, 550, 556, 560, 594, 598, 662, 683, 698, 731, 776, 779, 974, 1027, 1036, 1086, 1120, 1136, 1145, 1151, 1159, 1166, 1185, 1190, 1221, 1232, 1238, 1244, 1322, 1327], "q = (0, 0, 1/2)": [61, 61, 81, 81, 90, 90, 110, 110, 138, 138, 151, 151, 179, 179, 204, 204, 226, 226, 246, 246, 255, 255, 277, 277, 289, 289, 315, 315, 333, 333, 358, 358, 361, 361, 396, 396, 411, 411, 426, 426, 443, 443, 486, 486, 492, 492, 523, 523, 552, 552, 569, 569, 592, 592, 671, 671, 717, 717, 774, 774, 1003, 1003, 1062, 1062, 1100, 1100, 1148, 1148, 1158, 1158, 1196, 1196, 1231, 1231, 1238, 1238, 1340, 1340], "q = (1, 0, 1/2)": [64, 64, 98, 98, 108, 108, 128, 128, 154, 154, 169, 169, 184, 184, 192, 192, 220, 220, 230, 230, 256, 256, 280, 280, 288, 288, 313, 313, 328, 328, 346, 346, 374, 374, 392, 392, 403, 403, 421, 421, 448, 448, 477, 477, 503, 503, 523, 523, 549, 549, 573, 573, 590, 590, 671, 671, 721, 721, 773, 773, 1000, 1000, 1060, 1060, 1114, 1114, 1149, 1149, 1164, 1164, 1190, 1190, 1225, 1225, 1246, 1246, 1331, 1331]}, "dispersion_cm-1": {"(ζ, 0, 0)": {"ζ = 0": [0, 0, 0, 82, 103, 114, 118, 120, 137, 145, 156, 163, 172, 189, 198, 211, 222, 229, 235, 235, 250, 268, 274, 278, 292, 308, 310, 321, 324, 334, 351, 361, 368, 376, 397, 397, 401, 410, 416, 437, 439, 447, 468, 477, 490, 498, 514, 530, 548, 554, 566, 571, 591, 600, 661, 685, 705, 728, 760, 786, 974, 1022, 1036, 1060, 1099, 1133, 1145, 1156, 1162, 1184, 1184, 1206, 1215, 1217, 1238, 1249, 1330, 1341], "ζ = 1/2*": [55, 68, 71, 76, 87, 110, 120, 131, 136, 149, 162, 173, 175, 184, 195, 201, 222, 228, 234, 242, 249, 259, 267, 279, 295, 299, 309, 317, 330, 333, 344, 360, 364, 377, 392, 394, 402, 405, 422, 436, 440, 451, 466, 483, 493, 504, 522, 522, 541, 553, 568, 575, 590, 601, 664, 684, 704, 729, 759, 784, 975, 1026, 1037, 1071, 1090, 1135, 1146, 1151, 1164, 1172, 1180, 1201, 1212, 1234, 1242, 1252, 1329, 1339], "ζ = 1": [-13, 75, 89, 100, 112, 113, 125, 134, 139, 156, 160, 170, 183, 185, 199, 206, 209, 211, 238, 244, 255, 256, 265, 278, 293, 295, 306, 315, 334, 339, 340, 351, 358, 384, 388, 390, 403, 403, 420, 435, 440, 455, 459, 483, 503, 511, 522, 529, 538, 540, 569, 578, 590, 602, 667, 683, 703, 732, 757, 783, 974, 1030, 1041, 1078, 1090, 1128, 1145, 1145, 1163, 1166, 1178, 1197, 1209, 1242, 1246, 1266, 1328, 1332]}, "(0, ζ, 0)": {"ζ = 0": [0, 0, 0, 81, 103, 114, 118, 120, 137, 146, 156, 162, 172, 190, 198, 211, 212, 229, 235, 237, 250, 262, 273, 291, 299, 305, 309, 314, 324, 327, 351, 358, 368, 374, 394, 398, 400, 415, 415, 439, 444, 451, 468, 478, 498, 506, 529, 541, 543, 548, 559, 566, 582, 592, 660, 691, 711, 727, 758, 786, 974, 1022, 1060, 1080, 1107, 1134, 1135, 1152, 1161, 1170, 1192, 1206, 1214, 1217, 1236, 1259, 1302, 1342], "ζ = 1/2*": [48, 67, 87, 92, 97, 114, 121, 134, 143, 156, 162, 164, 174, 186, 188, 201, 210, 219, 225, 237, 249, 268, 270, 280, 286, 295, 306, 315, 328, 329, 345, 359, 372, 377, 388, 394, 406, 411, 419, 434, 442, 454, 460, 489, 500, 515, 521, 525, 540, 544, 557, 567, 594, 597, 661, 682, 698, 732, 776, 777, 974, 1027, 1039, 1088, 1116, 1133, 1144, 1153, 1158, 1163, 1183, 1194, 1220, 1227, 1234, 1261, 1317, 1328], "ζ = 11/12*": [-13, 73, 90, 99, 112, 116, 126, 130, 144, 156, 161, 169, 177, 188, 194, 200, 212, 219, 237, 243, 249, 261, 266, 278, 292, 297, 306, 315, 332, 337, 341, 350, 361, 384, 388, 391, 402, 405, 421, 434, 441, 455, 459, 484, 502, 512, 522, 529, 537, 542, 567, 579, 590, 601, 667, 683, 702, 732, 758, 783, 974, 1031, 1041, 1079, 1091, 1128, 1145, 1146, 1163, 1166, 1179, 1197, 1209, 1242, 1245, 1265, 1328, 1332], "ζ = 1": [-13, 75, 89, 100, 112, 113, 125, 134, 139, 156, 160, 170, 183, 185, 199, 206, 209, 211, 238, 244, 255, 256, 265, 278, 293, 295, 306, 315, 334, 339, 340, 351, 358, 384, 388, 390, 403, 403, 420, 435, 440, 455, 459, 483, 503, 511, 522, 529, 538, 540, 569, 578, 590, 602, 667, 683, 703, 732, 757, 783, 974, 1030, 1041, 1078, 1090, 1128, 1145, 1145, 1163, 1166, 1178, 1197, 1209, 1242, 1246, 1266, 1328, 1332]}, "(0, 0, ζ)": {"ζ = 0": [0, 0, 0, 82, 103, 114, 118, 120, 137, 145, 156, 163, 174, 189, 199, 211, 215, 229, 235, 235, 250, 272, 278, 288, 292, 304, 309, 310, 321, 324, 351, 358, 368, 375, 395, 397, 401, 410, 418, 437, 439, 447, 477, 490, 495, 498, 514, 530, 548, 556, 562, 566, 591, 597, 660, 685, 705, 728, 759, 786, 997, 1022, 1036, 1060, 1099, 1128, 1136, 1156, 1158, 1162, 1184, 1206, 1217, 1217, 1246, 1249, 1338, 1341], "ζ = 1/4*": [40, 44, 63, 78, 86, 106, 113, 114, 132, 142, 157, 166, 175, 184, 203, 206, 214, 226, 243, 246, 249, 269, 274, 283, 285, 296, 312, 316, 327, 328, 352, 360, 363, 370, 392, 397, 410, 411, 417, 433, 440, 447, 480, 490, 490, 498, 516, 529, 549, 555, 565, 569, 590, 596, 663, 680, 709, 725, 764, 783, 998, 1012, 1049, 1062, 1097, 1116, 1142, 1152, 1157, 1162, 1186, 1205, 1220, 1224, 1244, 1245, 1339, 1341], "ζ = 1/2": [61, 61, 81, 81, 90, 90, 110, 110, 138, 138, 151, 151, 179, 179, 204, 204, 226, 226, 246, 246, 255, 255, 277, 277, 289, 289, 315, 315, 333, 333, 358, 358, 361, 361, 396, 396, 411, 411, 426, 426, 443, 443, 486, 486, 492, 492, 523, 523, 552, 552, 569, 569, 592, 592, 671, 671, 717, 717, 774, 774, 1003, 1003, 1062, 1062, 1100, 1100, 1148, 1148, 1158, 1158, 1196, 1196, 1231, 1231, 1238, 1238, 1340, 1340]}}, "density_of_states": {"bin_width_cm-1": 100, "percent_of_modes": [6, 14, 14, 13, 11, 12, 3, 5, 0, 1, 4, 9, 5, 3], "percent_imaginary": "<0.1"}, "mean_frequency_cm-1": null, "zero_point_energy_meV_per_atom": null, "vibrational_entropy_J_per_K_mol_atoms": null, "isochoric_heat_capacity_J_per_K_mol_atoms": null}, "ground_state": {"method": "r²SCAN", "program": "our DFT code", "energy_above_hull_meV_per_atom": 8, "magnetic_order": "none"}, "notes_on_the_results": {"notes": ["The force constants are from frozen waves at 6 distinct wavevectors, on a superlattice that is at least 12 Å across. One more wave was calculated, where the interpolation was imaginary.", "There are imaginary modes at 2 of the 7 wavevectors that were calculated. The lowest calculated mode is 19i cm⁻¹ at q = (1, 1/5, 0). It has 79% of its kinetic energy on O and 18% on P. O moves furthest. So the crystal would probably distort at 0 K, unless zero-point motion prevents it. Heat can make such a structure stable, which harmonic phonons can't show.", "The sums over the modes don't count as values, since they need every mode to be real. With every imaginary mode taken as a real one of the same size, the sums over the zone give a mean frequency of 544 cm⁻¹, a zero-point energy of 101.2 meV per atom, and at 298 K an entropy of 14.9 and a heat capacity of 15.4 J/(K·mol of atoms). The lowest gap in the spectrum runs from 602 to 660 cm⁻¹.", "The dispersion's lines are in the reciprocal axes of the conventional cell, and run from Γ up to the wave that doubles the primitive cell. A point with * is interpolated, which is least sure for the lowest branches, and can make a real mode imaginary. At ζ = 0 the longitudinal modes have their shift for that direction. Here the interpolation may well make the lowest modes too soft.", "The remaining notes are on the crystal's structure and ground state.", "The crystal lies 8 meV per atom above another structure of this formula, one from the Materials Project in space group Cc too but with its atoms arranged differently."]}, "run_times": {"this_property": ["Our DFT code, r²SCAN single point, 80 runs (26 atoms): from 22 s (32 k-points) to 46 s (45 k-points) on 4 vCPUs (Intel Xeon), summing to 38 min.", "Our DFT code, r²SCAN single point, 312 runs: from 7 s (52 atoms, 16 k-points) to 3.2 min (130 atoms, 9 k-points) on 16 vCPUs, summing to 1.8 h.", "Our DFT code, r²SCAN DFPT permittivity and Born charges with their ground state (26 atoms, 36 k-points, further k-points of its own for the field's response): 17 s on 16 vCPUs (Intel Xeon).", "phonopy, phonon spectrum and thermal properties from given force constants (26 atoms): 12 s on 4 vCPUs (AMD EPYC).", "phonopy, phonon density of states from given force constants (26 atoms): 7 s on 4 vCPUs (AMD EPYC).", "phonopy, phonon dispersion from given force constants (26 atoms): 2 s on 4 vCPUs (AMD EPYC).", "Together these used 32 vCPU-hours."]}}